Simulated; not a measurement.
{"formula": "Cr3Se2S2", "space_group": "C2/m", "property": "band gap", "method": {"name": "HSE06, without phonons or spin–orbit coupling", "program": "dft", "known_error": "In our tests HSE06 and r²SCAN disagreed on which magnets are half-metals, as on Co₂MnSi and Co₂FeSi, and we have no test of one spin's gap against measurement."}, "notes": ["HSE06 exaggerates a metal's splitting of the spins, and can make a half-metal of one that really has no such gap, or no moments.", "The calculation keeps the crystal's symmetry, so it could miss a gap that needs orbitals or charges to order, or atoms to pair.", "The remaining notes are on the crystal's structure and ground state.", "Without a U, r²SCAN can turn an insulating sulfide or selenide with moments into a metal, as r²SCAN did GaV₄S₈ in our tests, though most such metals had no gap in HSE06 either.", "r²SCAN can give a metal moments that are too large, or that the real one lacks, and can choose the wrong order.", "r²SCAN's large moments on Cr made several metals' volumes over 5% too large in our tests."], "structure": {"cell": {"a": 12.873, "b": 3.54, "c": 6.263, "beta": 115.18}, "sites": [["Cr", "2a", 0, 0, 0], ["Cr", "4i", 0.2613, 0, 0.2671], ["Se", "4i", 0.1223, 0, 0.4565], ["S", "4i", 0.364, 0, 0.0121]], "relaxed_in": "r²SCAN", "starting_structure": "a calculated one from the Open Quantum Materials Database"}, "values": {"band_gap_eV": 0.0, "gap_of_one_spin_eV": 2.0}, "ground_state": {"method": "r²SCAN", "program": "dft", "energy_above_hull_meV_per_atom": 16, "band_gap_eV": 0.0, "magnetic_order": "ferromagnetic"}, "notes_on_the_results": {"notes": ["The valence and conduction bands overlap, by at least 0.07 eV.", "It is a half-metal in HSE06: the minority spin has a gap of 2.00 eV, with the Fermi level about 1.3 eV above the gap's lower edge.", "In r²SCAN it is a half-metal too.", "The remaining notes are on the crystal's structure and ground state.", "Another structure of this formula, one from Alexandria in space group C2/m too but with its atoms arranged differently, lies 16 meV per atom below the crystal."]}, "run_times": {"this_property": ["HSE06 single point with band energies, 2 runs (7 atoms, 135 k-points, bands at 14 k-points, spin-polarised): 30 to 37 s each on 16 vCPUs (AMD EPYC).", "PBEsol+U single point, 6 runs (7 atoms, 30 k-points, spin-polarised): 8 to 18 s each on 4 vCPUs (Intel Xeon), summing to 75 s.", "PBEsol+U search for the lowest filling of the orbitals (7 atoms, 30 k-points, spin-polarised, light settings): 45 s on 4 vCPUs (Intel Xeon).", "Together these used 26 vCPU-minutes."]}}